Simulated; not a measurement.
{"film": "amorphous SiBCN with 8% H", "guest": "Ta", "charge": "+1", "method": "Plane-wave PAW DFT in our DFT code, at Γ, in fixed periodic cells with one added atom of the guest. Many starts were proposed by a learned potential, and r²SCAN found every structure here, with a cutoff of 330 eV, coarse grids and a held total spin. Energies are single points at those structures, with a free spin and the program's search for lower electronic states, in r²SCAN, r²SCAN+rVV10 and PBEsol at 570 eV, and in HSE06 and DD-PBE0 at 510 eV. (The cutoffs are smooth, and the program's warnings quote their upper ends, 10% higher.) Another method may prefer another site, spin or path than r²SCAN's. DD-PBE0 is PBE0 with 1/ε∞ of exact exchange, here 0.27. A full shell with a wide gap was tested for a magnetic state only in r²SCAN. There is no spin–orbit coupling, and no thermal or zero-point term. A cell's highest filled and lowest empty Kohn–Sham levels are given where they lie at the guest, shifted for its images, which can put them outside the gap.", "cells": "The film is modelled by 5 periodic cells, with no surface, which were chosen from 12 for a low energy and a wide gap. Each was built from chosen groups, with no dangling bond, by Wooten, Winer and Weaire's bond switching on our own rough springs, at a chosen 2.3 g/cm³, so its chemistry is assumed, and a deposited film has more defects. The learned potential PET-MAD-S 1.6 then relaxed each, with or without a brief anneal, and kept whichever of 20 or more local disturbances lowered it, and r²SCAN+rVV10 relaxed it to zero stress. This record uses 3 of them. Once relaxed, the first has a threefold Si, a twofold B and two threefold C, and the second a twofold N.", "check_against_measurements": "This film and charge haven't been checked. In the method's main check, which it missed, singly charged ions' barriers in SiO₂ and As₂Se₃ were about a quarter too low. Six looser comparisons were from 56% too low to 31% too high, and four disputed or doubtful measurements were missed by factors of 2 to 9.", "known_errors": "Cells' barriers scatter by a median 21% of their mean. A missed chain leaves a barrier too high, and a missed site too low. Searched twice as hard from another seed, 11 barriers under 2.8 eV moved by a mean of 7% (37% at worst). Higher ones are usually too high: 11 moved by a mean of 12% (39% at worst), mostly downwards. The RPA, at r²SCAN's structures, differed from 113 full shells' barriers by a mean of 4%, and VASP's r²SCAN from 14 barriers by 1%. In cells four times as large, 9 barriers at charge +1 moved by a mean of 1.4%, and 3 other saddles weren't found again. Real films have rarer and deeper traps, and other defects, than a few small cells do.", "film_alone": {"atoms_in_a_cell": {"Si": 28, "B": 24, "N": 54, "C": 8, "H": 10}, "density_g_per_cm3": 2.4, "r²SCAN_permittivity_at_Γ_as_a_median_of_three_cells": {"static": 6.78, "optical": 3.76}, "gap_at_Γ_eV": {"r²SCAN": 2.57, "r²SCAN+rVV10": 2.55, "PBEsol": 2.1, "HSE06": 3.32, "DD-PBE0": 4.23}, "flaws_summed_over_these_cells": {"Si with 3 bonds": 1, "Si with 5 bonds": 1, "B with 2 bonds": 1, "N with 4 bonds": 4, "C with 3 bonds": 2, "N with 2 bonds": 1, "B with 4 bonds": 2}}, "definitions": "A cell's barrier is the highest top on the lowest chain of hops found that takes the guest from its lowest site to a site at least 10 Å away, and counts from the lowest site. The search, in r²SCAN, pulled the guest from the low sites in many directions, ran elastic bands between some of them, converged the saddles that mattered, and relaxed to both sides of each. The other methods were run only at the first site and r²SCAN's one or two highest tops, so they can miss their own highest. It's that atom's own barrier, with no field and no other defect. The charge is the whole cell's, and the barrier has no correction for its images. The film's strain energy is that of its atoms as they stand, with the guest taken away, over the untouched film. Its lasting change compares the last site with the first, each emptied and relaxed. Two of the film's atoms count as bonded up to 0.33 Å over their covalent radii's sum, unless both are Si, Ge, B or P and they share two or more N, O or C neighbours. A bond is listed as broken or made only if their distance also changes by over 0.5 Å, and a metal's contacts with metals, Si or Ge aren't listed.", "this_charge's_mean_energy_over_the_stablest_at_mid-gap_eV": {"r²SCAN": 0.0, "HSE06": 0.0}, "methods_spread_percent_of_r²SCAN's": 9, "methods_agree_on_the_cells'_order": true, "by_cell": {"cell 1": {"search": "9 paths that a learned potential proposed, 236 pulls (88 of them drawing together atoms of the film that had lost a bond) and 7 bands met 181 sites and 41 converged saddles, in 19,057 force calls, of which the last 8,043 gained little or nothing.", "r²SCAN": {"lowest_site": {"film's_bonds_changed": {"broken": {"Si–N": 7, "B–C": 1, "B–N": 1, "N–H": 1}, "made": {"Si–C": 1, "Si–N": 5, "B–N": 1, "B–H": 1}}, "neighbours_Å": "N 2.00, N 2.05, N 2.14, N 2.24, Si 2.55, C 2.69", "guest's_Bader_charge_e": 2.26, "cell's_moment_μB": 0, "highest_filled_level": {"over_the_film's_valence_edge_eV": -0.28, "share_on_the_guest": 0.22}, "lowest_empty_level": {"over_the_film's_valence_edge_eV": 1.55, "share_on_the_guest": 0.56}, "film's_strain_energy_eV": 5.58}, "highest_top": {"distance_from_the_lowest_site_Å": 7.8, "film's_bonds_changed_since_then": {"broken": {"Si–N": 6, "Si–C": 1, "B–N": 1, "B–H": 1}, "made": {"Si–N": 5, "Si–Si": 1, "B–N": 1, "N–H": 1}}, "guest's_Bader_charge_e": 2.16, "cell's_moment_μB": 0, "highest_filled_level": {"over_the_film's_valence_edge_eV": -0.05, "share_on_the_guest": 0.11}, "lowest_empty_level": {"over_the_film's_valence_edge_eV": 1.27, "share_on_the_guest": 0.5}, "film's_strain_energy_eV": 11.06}, "hops": [{"top_eV": 3.03, "neighbours_at_the_top_Å": "N 1.89, N 1.90, N 2.14, C 2.27, Si 2.61, N 2.76", "next_site_eV": 0.99, "neighbours_there_Å": "N 1.82, N 1.90, N 2.06, C 2.27, N 2.60", "guest_moves_Å": 1.1, "film's_largest_move_Å": 1.7, "lesser_sites_passed": 2}, {"top_eV": 5.21, "top_is": "the highest point of a pull or a band, as no saddle converged", "neighbours_at_the_top_Å": "N 1.89, N 2.00, C 2.11, N 2.22, N 2.55, N 2.81", "next_site_eV": 2.89, "guest_moves_Å": 1.4, "film's_largest_move_Å": 1.7}, {"top_eV": 7.27, "neighbours_at_the_top_Å": "N 1.83, N 1.95, N 2.09, N 2.28, N 2.35", "next_site_eV": 0.38, "neighbours_there_Å": "N 2.02, N 2.06, N 2.17, N 2.29, Si 2.48, N 2.52", "guest_moves_Å": 3.0, "film's_largest_move_Å": 2.0, "lesser_sites_passed": 3}, {"top_eV": 7.71, "top_is": "the highest point of a pull or a band, as no saddle converged", "next_site_eV": 5.09, "guest_moves_Å": 4.0, "film's_largest_move_Å": 2.7, "lesser_sites_passed": 2}, {"top_eV": 7.84, "next_site_eV": 4.82, "neighbours_there_Å": "N 1.77, N 2.13, N 2.23, N 2.23, N 2.40, Si 2.60", "guest_moves_Å": 3.2, "film's_largest_move_Å": 1.5, "lesser_sites_passed": 1}, {"top_eV": 7.06, "top_is": "the highest point of a pull or a band, as no saddle converged", "neighbours_at_the_top_Å": "N 1.82, N 2.07, N 2.16, N 2.28, B 2.43, C 2.43, N 2.47", "next_site_eV": 5.17, "neighbours_there_Å": "N 2.00, N 2.00, N 2.08, C 2.21, N 2.33, N 2.37, N 2.61", "guest_moves_Å": 3.4, "film's_largest_move_Å": 1.8, "lesser_sites_passed": 1}], "film's_bonds_changed_at_the_end": {"broken": {"Si–N": 6, "Si–C": 1, "B–N": 3, "B–H": 1}, "made": {"Si–N": 6, "Si–Si": 1, "B–N": 3, "N–H": 1}}, "lasting_change_in_the_film_eV": 0.73}}, "cell 3": {"search": "9 paths that a learned potential proposed, 826 pulls (355 of them drawing together atoms of the film that had lost a bond) and 25 bands met 286 sites and 65 converged saddles, in 32,058 force calls, of which the last 3,503 gained little or nothing.", "r²SCAN": {"lowest_site": {"film's_bonds_changed": {"broken": {"Si–N": 3, "B–N": 4}, "made": {"Si–Si": 1, "Si–N": 1, "B–N": 2}}, "cell's_moment_μB": 0, "lowest_empty_level": {"over_the_film's_valence_edge_eV": 1.82, "share_on_the_guest": 0.54}, "film's_strain_energy_eV": 7.44}, "highest_top": {"distance_from_the_lowest_site_Å": 10.5, "film's_bonds_changed_since_then": {"broken": {"Si–N": 2, "Si–C": 1, "B–N": 2, "B–C": 1}, "made": {"Si–N": 1, "B–N": 3}}, "neighbours_Å": "N 1.83, N 1.96, N 2.80", "cell's_moment_μB": 0.0, "guest's_Hirshfeld_moment_μB": 0.02, "lowest_empty_level": {"over_the_film's_valence_edge_eV": 0.23, "share_on_the_guest": 0.56}, "film's_strain_energy_eV": 5.65, "atoms_within_3.6_Å_of_the_guest_xyz": "N -0.64 -1.42 0.96; N -0.42 1.56 1.11; N -1.80 0.56 -2.07; B -0.02 3.01 0.79; Si -2.48 -1.21 1.47; Si -1.66 1.45 2.28; B -0.29 -2.93 1.29; H 1.60 2.78 -0.64; Si -2.99 1.05 -0.86; N -3.29 -0.23 0.28; H -0.83 -3.16 -0.71; H 1.02 1.53 -2.91; N 1.15 3.33 0.10"}, "hops": [{"top_eV": 4.14, "neighbours_at_the_top_Å": "N 1.89, N 1.92, N 2.09, B 3.05", "next_site_eV": 2.27, "guest_moves_Å": 2.3, "film's_largest_move_Å": 1.6, "lesser_sites_passed": 1}, {"top_eV": 4.0, "neighbours_at_the_top_Å": "N 1.96, B 2.05, N 2.19, N 2.30, N 2.32, Si 2.59, N 2.73", "next_site_eV": 3.01, "neighbours_there_Å": "N 2.00, N 2.12, B 2.15, N 2.19, C 2.42", "guest_moves_Å": 2.2, "film's_largest_move_Å": 1.4, "lesser_sites_passed": 3}, {"top_eV": 4.15, "neighbours_at_the_top_Å": "N 1.98, N 2.09, B 2.11, C 2.25, N 2.37", "next_site_eV": 2.92, "neighbours_there_Å": "N 1.95, B 2.12, N 2.22, N 2.24, C 2.32", "guest_moves_Å": 1.5, "film's_largest_move_Å": 1.1, "lesser_sites_passed": 2}, {"top_eV": 4.67, "next_site_eV": 1.86, "neighbours_there_Å": "N 2.05, N 2.11, N 2.18, B 2.41, Si 2.48, N 2.53", "guest_moves_Å": 3.2, "film's_largest_move_Å": 2.2, "lesser_sites_passed": 14}, {"top_eV": 4.02, "next_site_eV": 2.83, "guest_moves_Å": 1.6, "film's_largest_move_Å": 2.7, "lesser_sites_passed": 4}, {"top_eV": 5.39, "neighbours_at_the_top_Å": "N 1.83, N 1.96, N 2.80", "next_site_eV": 4.8, "neighbours_there_Å": "N 1.89, N 1.98, N 2.29, Si 2.63", "guest_moves_Å": 2.6, "film's_largest_move_Å": 1.2}], "film's_bonds_changed_at_the_end": {"broken": {"Si–N": 2, "Si–C": 1, "B–N": 2, "B–C": 1}, "made": {"Si–N": 1, "B–N": 3}}, "lasting_change_in_the_film_eV": 0.52}}}, "doubts": ["Some of these results are doubtful; see the notes after them."], "notes_on_the_results": {"doubts": ["At the lowest site in cell 1, the guest binds to or undoes a flaw of the cell's own (C with 3 bonds, N with 4 bonds, Si with 3 bonds, Si with 5 bonds), which may hold some of the charge, and may be rarer in a real film.", "At the lowest site in cell 2, the guest binds to or undoes a flaw of the cell's own (N with 2 bonds), which may hold some of the charge, and may be rarer in a real film.", "In cell 2 the guest leaves the film damaged, so a lower way probably exists, which may be a collective one.", "At the lowest site in cell 3, the guest binds to or undoes a flaw of the cell's own (B with 4 bonds), which may hold some of the charge, and may be rarer in a real film."]}, "run_times": ["further relaxations at one charge, in r²SCAN at the searches' cutoff, in our DFT code, 3 runs (125 atoms): 106 to 138 s each on one H100.", "a stretch of the search for hops, in r²SCAN at the searches' cutoff, in our DFT code, 8 runs (125 atoms): 376 to 4,235 s each on one H100.", "searches for saddles and their ends with a learned potential, and not DFT, 6 runs (125 atoms): 547 to 682 s each on one shared H100.", "saddles from proposed paths, in r²SCAN at the searches' cutoff, in our DFT code, 3 runs (125 atoms): 314 to 448 s each on one H100.", "relaxations of the film with the guest taken out, in r²SCAN at the searches' cutoff, in our DFT code, 4 runs (124 atoms): 317 to 681 s each on 4 vCPUs (AMD EPYC 9755).", "single points in r²SCAN, with the search for lower states, in our DFT code, 13 runs (124 to 125 atoms): 77 to 965 s each on 8 vCPUs (AMD EPYC 9755).", "single points in r²SCAN, then r²SCAN+rVV10, then PBEsol, with the search for lower states, in our DFT code, 7 runs (125 atoms): 224 to 910 s each on 8 vCPUs (AMD EPYC 9755).", "single points in HSE06, then DD-PBE0, with the search for lower states, in our DFT code, 7 runs (125 atoms): 31 to 60 s each on one H100.", "bands that could complete a lower chain, in r²SCAN at the searches' cutoff, in our DFT code, 2 runs (125 atoms): 54 to 83 s each on one H100."]}